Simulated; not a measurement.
{"material": "NiAl(110) on Y-ended YB₂(0001) (aluminium diboride structure)", "family": "metal films on borides", "design": {"metal": "NiAl(110)", "substrate": "YB2(0001):Y"}, "interface": "NiAl(110) on Y-ended YB₂(0001) (aluminium diboride structure)", "metal_structure": "caesium chloride", "model": "A clean film on a clean face, at 0 K. It is strained to a common cell with at least six of its atoms to a layer, and never to a smaller one or a multiple of that, even where the two lattices match, so it usually meets the face at many different sites. The work of adhesion is the work to part them, or twice the metal's surface energy if that is less. The contact angle follows from it by the Young–Dupré equation.", "method": "r²SCAN+rVV10 with PAW at 450 eV, in the DFT code. The learned potential PET-MAD searched for the face's reconstruction and the film's placing, and DFT relaxed the lowest that it found, with the ceramic's lower half held and the film's outer layers rigid. There is no dipole correction. Each material's crystal and surface energy, and an insulator's band edges, were calculated once beforehand, and aren't among this design's timed runs.", "check_against_measurements": {"summary": "The work of adhesion was compared with published wetting, mostly read at second hand (Samsonov 1973, Passerone 2006 and 2007, and others). Nearly all is of liquid drops, whose works were divided by 0.78, the median ratio of the liquids' measured tensions to the calculated surface energies. On 18 pairs, changes were 1.21 J/m² off, against 1.36 for predicting none. All 18 were calculated to wet fully, though 13 were measured at over 90°, perhaps on oxidised faces. Each value is then twice the metal's surface energy, whatever the substrate. With one disputed pair, Cu on TiB₂, the method is no better than predicting no change. The height is unchecked. Those pairs are all on TiB₂, ZrB₂ and HfB₂, so the other borides are unchecked, as are films of Sb, Bi and compounds.", "properties": {"work of adhesion": {"bar": "missed, with an error in a change of 1.21 J/m² where at most 0.45 was allowed, and 55% of signs right where 80% were needed", "least_change_taken_as_resolved": "1.3 J/m²"}}}, "warnings": ["This face's ending names its highest atoms, or an ionic crystal's highest cation, which needn't make up its whole outer plane.", "The film is perfectly ordered, and none of its elements is let gather at a face. Its contact angle is only formal."], "work_of_adhesion_J_per_m2": 2.89, "work_to_part_J_per_m2": 2.89, "work_to_part_before_sides_relax_J_per_m2": 3.01, "work_to_part_by_PET_MAD_J_per_m2": 2.43, "given_back_as_sides_relax_J_per_m2": {"film": 0.1, "ceramic": 0.02}, "contact_angle_degrees": 63, "metal_surface_energy_J_per_m2": 2.0, "ceramic_surface_energy_mean_of_both_faces_J_per_m2": 3.16, "first_layer_above_highest_ceramic_atom_angstrom": 2.63, "first_layer_to_nearest_ceramic_atom": {"Al–B": {"least_angstrom": 4.52, "mean_angstrom": 4.55, "film_atoms": 4, "film_atoms_near_the_least": 4, "near_means_within_angstrom": 0.35}, "Al–Y": {"least_angstrom": 3.08, "mean_angstrom": 3.11, "film_atoms": 4, "film_atoms_near_the_least": 4, "near_means_within_angstrom": 0.35}, "Ni–B": {"least_angstrom": 4.53, "mean_angstrom": 4.7, "film_atoms": 4, "film_atoms_near_the_least": 3, "near_means_within_angstrom": 0.35}, "Ni–Y": {"least_angstrom": 2.74, "mean_angstrom": 2.84, "film_atoms": 4, "film_atoms_near_the_least": 4, "near_means_within_angstrom": 0.35}}, "in_the_top_angstrom_of_a_cell_of_the_bare_face": "1 Y", "area_angstrom2": 47.0, "film_principal_strains": [0.0192, -0.0014], "angle_as_laid_between_film_shortest_in_plane_bond_and_face_shortest_repeat_degrees": 25.3, "k_mesh": [5, 3, 1], "crystals": ["YB₂ is indexed in P6/mmm, with a = 3.294 Å, c = 3.857 Å, as DFT relaxed it. It started from the Crystallography Open Database's entry 1510853, which PET-MAD relaxed first.", "NiAl is indexed in Pm-3m, with a = 2.857 Å, as DFT relaxed it. It started from the Crystallography Open Database's entry 9008802, which PET-MAD relaxed first."], "structure_relaxed_by_PET_MAD": {"cell_angstrom": [[-4.942, 2.853, 0.0], [-1.647, -8.559, 0.0], [0.0, 0.0, 29.227]], "elements": ["B", "B", "B", "B", "B", "B", "B", "B", "B", "B", "Y", "Y", "Y", "Y", "Y", "B", "B", "B", "B", "B", "B", "B", "B", "B", "B", "Y", "Y", "Y", "Y", "Y", "B", "B", "B", "B", "B", "B", "B", "B", "B", "B", "Y", "Y", "Y", "Y", "Y", "Al", "Al", "Al", "Al", "Ni", "Ni", "Ni", "Ni", "Al", "Al", "Al", "Al", "Ni", "Ni", "Ni", "Ni", "Al", "Al", "Al", "Al", "Ni", "Ni", "Ni", "Ni", "Al", "Al", "Al", "Al", "Ni", "Ni", "Ni", "Ni"], "positions_angstrom": [[-1.65, -6.657, 5.5], [-4.944, -0.951, 5.5], [-3.297, -3.804, 5.5], [-3.297, 1.902, 5.5], [-1.65, -0.951, 5.5], [-4.939, -4.755, 5.5], [-3.292, -1.902, 5.5], [-1.645, -4.755, 5.5], [-3.292, -7.608, 5.5], [-4.939, 0.951, 5.5], [-3.294, -5.706, 7.255], [-1.647, -2.853, 7.255], [-4.942, -2.853, 7.255], [-6.589, -5.706, 7.255], [-3.294, 0.0, 7.255], [-1.647, -6.657, 9.24], [-4.942, -0.951, 9.24], [-3.294, -3.804, 9.24], [-3.294, 1.902, 9.24], [-1.647, -0.951, 9.24], [-4.942, -4.755, 9.24], [-3.294, -1.902, 9.24], [-1.647, -4.755, 9.24], [-1.647, 0.951, 9.24], [-4.942, 0.951, 9.24], [-3.296, -5.706, 11.153], [-1.65, -2.853, 11.155], [-4.943, -2.851, 11.154], [-0.002, 0.001, 11.156], [-3.296, 0.001, 11.152], [-1.646, -6.661, 13.104], [-4.947, -0.95, 13.1], [-3.294, -3.8, 13.1], [-3.3, 1.908, 13.098], [-1.642, -0.953, 13.106], [-4.947, -4.755, 13.105], [-3.292, -1.905, 13.1], [-1.646, -4.753, 13.101], [-1.641, 0.949, 13.099], [-4.948, 0.955, 13.108], [-3.301, -5.713, 14.948], [-1.656, -2.869, 15.004], [-4.934, -2.836, 14.972], [-0.0, 0.001, 15.036], [-3.293, 0.009, 14.935], [-8.749, -6.632, 17.649], [-10.859, -10.173, 17.652], [-11.286, -5.164, 17.645], [-8.355, -11.614, 17.654], [-6.508, -5.516, 17.804], [-8.618, -9.171, 17.726], [-9.003, -4.138, 17.566], [-11.014, -7.617, 17.642], [-7.781, -4.818, 19.69], [-9.824, -8.391, 19.682], [-10.205, -3.419, 19.689], [-7.336, -9.827, 19.681], [-7.55, -7.329, 19.704], [-9.609, -10.894, 19.696], [-10.021, -5.901, 19.688], [-12.079, -9.467, 19.703], [-8.786, -6.615, 21.707], [-10.845, -10.181, 21.707], [-11.257, -5.188, 21.707], [-8.374, -11.608, 21.707], [-6.521, -5.545, 21.707], [-8.58, -9.111, 21.707], [-8.992, -4.118, 21.707], [-11.051, -7.684, 21.707], [-7.756, -4.831, 23.727], [-9.815, -8.398, 23.727], [-10.227, -3.405, 23.727], [-7.344, -9.824, 23.727], [-7.55, -7.328, 23.727], [-9.609, -10.894, 23.727], [-10.021, -5.901, 23.727], [-12.08, -9.468, 23.727]]}, "structure_relaxed_by_DFT": {"cell_angstrom": [[-4.942, 2.853, 0.0], [-1.647, -8.559, 0.0], [0.0, 0.0, 29.227]], "elements": ["B", "B", "B", "B", "B", "B", "B", "B", "B", "B", "Y", "Y", "Y", "Y", "Y", "B", "B", "B", "B", "B", "B", "B", "B", "B", "B", "Y", "Y", "Y", "Y", "Y", "B", "B", "B", "B", "B", "B", "B", "B", "B", "B", "Y", "Y", "Y", "Y", "Y", "Al", "Al", "Al", "Al", "Ni", "Ni", "Ni", "Ni", "Al", "Al", "Al", "Al", "Ni", "Ni", "Ni", "Ni", "Al", "Al", "Al", "Al", "Ni", "Ni", "Ni", "Ni", "Al", "Al", "Al", "Al", "Ni", "Ni", "Ni", "Ni"], "positions_angstrom": [[-1.65, -6.657, 5.5], [-4.944, -0.951, 5.5], [-3.297, -3.804, 5.5], [-3.297, 1.902, 5.5], [-1.65, -0.951, 5.5], [-4.939, -4.755, 5.5], [-3.292, -1.902, 5.5], [-1.645, -4.755, 5.5], [-3.292, -7.608, 5.5], [-4.939, 0.951, 5.5], [-3.294, -5.706, 7.255], [-1.647, -2.853, 7.255], [-4.942, -2.853, 7.255], [-6.589, -5.706, 7.255], [-3.294, 0.0, 7.255], [-1.647, -6.657, 9.24], [-4.942, -0.951, 9.24], [-3.294, -3.804, 9.24], [-3.294, 1.902, 9.24], [-1.647, -0.951, 9.24], [-4.942, -4.755, 9.24], [-3.294, -1.902, 9.24], [-1.647, -4.755, 9.24], [-1.647, 0.951, 9.24], [-4.942, 0.951, 9.24], [-3.296, -5.707, 11.154], [-1.649, -2.854, 11.154], [-4.942, -2.851, 11.154], [-0.0, 0.001, 11.152], [-3.295, 0.001, 11.152], [-1.643, -6.658, 13.117], [-4.949, -0.949, 13.108], [-3.298, -3.804, 13.109], [-3.304, 1.908, 13.111], [-1.642, -0.956, 13.121], [-4.948, -4.749, 13.116], [-3.293, -1.905, 13.108], [-1.65, -4.756, 13.109], [-1.64, 0.948, 13.111], [-4.953, 0.956, 13.12], [-3.309, -5.724, 14.932], [-1.666, -2.88, 14.978], [-4.927, -2.821, 14.963], [0.003, 0.007, 14.997], [-3.294, 0.009, 14.912], [-8.745, -6.637, 17.619], [-10.861, -10.178, 17.633], [-11.288, -5.166, 17.615], [-8.354, -11.622, 17.633], [-6.506, -5.518, 17.732], [-8.62, -9.185, 17.654], [-9.004, -4.146, 17.543], [-11.007, -7.615, 17.593], [-7.774, -4.823, 19.629], [-9.819, -8.396, 19.62], [-10.208, -3.419, 19.628], [-7.337, -9.828, 19.619], [-7.549, -7.332, 19.65], [-9.611, -10.901, 19.654], [-10.019, -5.901, 19.645], [-12.076, -9.466, 19.658], [-8.784, -6.616, 21.645], [-10.843, -10.182, 21.645], [-11.255, -5.189, 21.645], [-8.372, -11.609, 21.645], [-6.519, -5.546, 21.645], [-8.578, -9.112, 21.645], [-8.99, -4.119, 21.645], [-11.049, -7.686, 21.645], [-7.755, -4.833, 23.665], [-9.814, -8.399, 23.665], [-10.226, -3.406, 23.665], [-7.343, -9.826, 23.665], [-7.549, -7.329, 23.665], [-9.608, -10.896, 23.665], [-10.02, -5.903, 23.665], [-12.079, -9.469, 23.665]]}, "run_times": ["search of a film's placings with PET-MAD (77 atoms): 44 s on 16 vCPUs (AMD EPYC).", "r²SCAN+rVV10 relaxation of a slab, 5 runs (32 to 77 atoms): 37 to 111 s each on 16 vCPUs (AMD EPYC, Intel Xeon)."]}